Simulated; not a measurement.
{"material": "amorphous SiO₂/largely crystalline HfO₂ with an oxide layer of 75% V and 25% W", "family": "dipole layers between amorphous silica and largely crystalline hafnia", "design": {"dopant": "W", "codopant": "V", "share": 75}, "added_cations_1e14_per_cm2": {"V": 5.44, "W": 1.81}, "method": "Learned potentials made this structure. NEP89 quenched the two films, and PET-MAD relaxed them, and then, with every mass set to 25 u, melted the middle of the stack at 5000 K, held it at 3200 K for 4.5 ps, cooled it to 1400 K in 9 ps and then to 100 K, and relaxed it. r²SCAN at 500 eV (PAW, Γ point, dipole correction) then relaxed it for up to 12 steps, towards 0.12 eV/Å. Atoms tagged 0 stayed where the potentials put them, and those tagged 2 moved as one body. The undoped stacks' and crystalline oxides' values were calculated beforehand in the DFT code, with the same PAW files. A threshold shift is the vacuum step of a blank, which is the same stack with a layer of HfO₂, less this stack's.", "check_against_measurements": "This method missed its check: for six elements, differences between mean shifts were 0.32 V off, where 0.25 was allowed and predicting no change gives 0.44. That supports a large change's direction, and not its size. The other quantities are unchecked. No measured shift was compared for V. No measured shift was compared for W.", "limits": "There is no silicon channel, gate metal or fixed charge, and the layer was put at the interface by hand. The potentials have no explicit long-range electrostatics. PET-MAD's energies favour large dipoles more than r²SCAN's do, so it probably exaggerates differences between layers. The slab's free faces can set its gap. The melt's height is fixed by an assumed volume for each oxide, which the added thickness mostly repeats.", "note": "This is one small glass. Its step scatters from glass to glass by 0.6 to 1.2 V, depending on the layer, so only the mean of many is a prediction. A state's shares are as the DFT code divides it among the atoms, and another division would give other shares.", "zero_of_the_shifts": "The blank only adds HfO₂ to HfO₂, which should shift nothing, yet its vacuum step lies 0.26 ± 0.05 V from that of the stack with no layer, for an unknown cause. So the zero of these shifts is unsure by about that much, and those from the blank were mostly more negative than the measured ones. This layer's mean shift is negative from the blank and positive from the stack with no layer, so the calculation doesn't show which way it moves a threshold.", "threshold_shift_of_all_cells_V": {"mean": -0.19, "standard_error": 0.072, "cells": 119, "mean_from_the_stack_with_no_layer": 0.081}, "r2SCAN": {"vacuum_step_hafnia_less_silica_eV": -1.37, "slab_gap_eV": 2.63, "highest_filled_state_shares": {"Si": 0.02, "O": 0.94, "Hf": 0.03, "V": 0.01, "W": 0.0}, "lowest_empty_state_shares": {"Si": 0.02, "O": 0.28, "Hf": 0.0, "V": 0.67, "W": 0.02}, "threshold_shift_V": -0.413, "largest_force_left_eV_per_angstrom": 0.291, "dopants": {"V": {"effective_coordination_number": 3.66, "oxygen_bond_angstrom": 1.717, "share_of_its_oxygens_on_Si": 0.13, "share_of_its_oxygens_on_Hf": 0.65}, "W": {"effective_coordination_number": 4.53, "oxygen_bond_angstrom": 1.839, "share_of_its_oxygens_on_Si": 0.2, "share_of_its_oxygens_on_Hf": 0.5}}, "Si_O_Si_bridges": 43, "oxygens_on_one_Si": 10, "O_O_bonds": 0}, "structure_from_the_learned_potentials": {"cell_angstrom": [10.5, 10.5, 30.0], "elements": "Si Si Si O O Si O Si O O O O O Si O Si O Si O O O Si O O Si O O O O O Si Si Si O Si Si O Si O O O O Si O Si O O O O O Si Si O O O Si Si O O O Si O O Si O O O O O O O O O O Hf O Hf Hf Hf O O Hf O O O O O O Hf Hf O Hf Hf O O Hf Hf O O Hf Hf Hf O O O Hf O Hf O Hf Hf O O O O O Hf O O Hf O O O O O O O O O O Hf O O O O O Hf O O Hf O O O Hf V O O O O V W V W O V O O O O O O O O O O V O V O O O O O", "tags": "01111111100001010101110111110010001100111110011111000000000100001001011121112222112112211221212212122121211122121112112211112121121122212122222111111111111111111111111111111", "positions_angstrom": [[6.223, 4.49, 6.419], [5.445, 4.415, 9.258], [7.31, 2.333, 12.95], [4.182, 3.0, 12.995], [0.429, 3.227, 12.802], [2.417, 5.452, 9.692], [1.148, 4.944, 8.846], [9.233, 7.268, 11.58], [2.134, 1.332, 13.178], [4.187, 0.811, 5.769], [7.568, 8.087, 5.87], [6.368, 3.982, 7.947], [7.666, 4.291, 5.671], [5.006, 6.863, 12.03], [9.73, 7.758, 7.352], [5.51, 0.222, 11.462], [4.166, 2.169, 7.963], [9.326, 2.063, 10.551], [9.373, 4.705, 7.606], [10.175, 0.586, 13.302], [4.578, 9.769, 12.36], [3.143, 8.982, 12.479], [4.89, 8.663, 6.224], [2.496, 9.08, 13.935], [0.696, 1.582, 12.548], [6.438, 5.587, 9.73], [7.985, 6.941, 15.558], [8.102, 7.334, 10.429], [3.679, 10.112, 8.062], [10.27, 10.38, 7.079], [7.438, 0.076, 9.213], [9.988, 9.17, 8.093], [6.169, 7.696, 6.679], [6.127, 0.39, 8.244], [6.65, 7.165, 9.745], [5.183, 3.803, 12.048], [9.416, 6.224, 5.322], [9.2, 7.764, 5.817], [0.262, 1.379, 10.963], [9.804, 5.732, 11.857], [3.587, 7.421, 12.479], [0.029, 8.015, 10.946], [1.401, 8.36, 10.137], [8.571, 9.499, 8.77], [10.389, 3.931, 8.618], [5.44, 7.674, 10.697], [6.778, 10.089, 10.632], [9.702, 3.526, 9.98], [2.322, 7.069, 9.768], [8.505, 2.254, 11.89], [9.216, 4.729, 5.976], [3.746, 9.859, 6.442], [6.428, 7.874, 8.303], [5.076, 3.48, 5.814], [2.205, 9.547, 5.902], [0.645, 10.102, 5.746], [0.906, 2.618, 6.077], [0.977, 9.071, 8.713], [0.717, 1.18, 5.274], [5.386, 3.325, 10.471], [3.995, 2.358, 6.343], [5.842, 6.102, 6.381], [2.51, 2.918, 5.951], [4.596, 0.791, 8.725], [4.507, 0.829, 10.324], [0.59, 2.769, 7.697], [10.373, 3.712, 5.4], [2.243, 9.3, 11.161], [10.183, 8.895, 5.051], [6.259, 7.003, 13.051], [6.194, 1.225, 12.519], [4.697, 5.314, 11.873], [9.711, 4.744, 23.127], [2.77, 0.616, 19.165], [8.034, 5.089, 19.527], [8.362, 8.505, 20.863], [0.962, 0.609, 23.42], [6.211, 8.518, 24.517], [2.707, 3.271, 24.519], [6.211, 9.991, 23.128], [6.623, 3.677, 19.921], [9.886, 1.96, 20.674], [6.21, 2.019, 22.934], [0.971, 0.86, 21.378], [1.578, 7.167, 18.796], [4.459, 1.974, 24.892], [0.961, 1.979, 24.892], [4.113, 0.307, 15.075], [6.071, 1.882, 20.708], [9.711, 3.273, 24.519], [2.712, 9.994, 23.133], [0.829, 4.954, 19.495], [6.208, 3.27, 24.519], [2.838, 5.416, 19.8], [0.961, 7.227, 24.893], [9.714, 8.522, 24.521], [3.395, 2.083, 14.554], [2.711, 2.022, 22.934], [0.619, 8.453, 20.908], [4.46, 0.608, 23.419], [4.458, 5.856, 23.412], [1.12, 0.522, 17.737], [6.214, 7.268, 22.93], [3.466, 8.796, 20.063], [7.957, 1.975, 24.89], [3.671, 9.025, 15.546], [7.889, 6.085, 21.344], [2.714, 1.796, 20.816], [7.962, 7.225, 24.886], [0.96, 5.861, 23.416], [6.429, 7.582, 20.841], [0.957, 4.422, 24.946], [6.268, 6.267, 19.312], [1.412, 3.177, 20.23], [5.072, 2.528, 16.021], [4.459, 4.416, 24.94], [4.746, 4.815, 19.82], [10.43, 9.235, 18.072], [9.717, 2.024, 22.936], [2.712, 8.52, 24.519], [4.567, 6.425, 21.264], [5.943, 9.314, 19.888], [8.525, 4.896, 17.616], [7.968, 1.238, 21.117], [7.959, 4.417, 24.942], [0.146, 6.956, 16.409], [9.713, 9.994, 23.132], [4.462, 9.389, 17.632], [10.276, 1.292, 18.916], [6.21, 4.741, 23.127], [2.526, 7.212, 20.755], [2.028, 9.265, 16.777], [4.462, 7.223, 24.886], [2.71, 7.271, 22.932], [9.721, 7.273, 22.933], [7.527, 4.404, 15.262], [7.96, 5.856, 23.415], [9.671, 6.477, 19.511], [2.708, 4.744, 23.131], [7.96, 0.606, 23.419], [4.463, 9.664, 24.944], [7.959, 9.666, 24.945], [0.963, 9.67, 24.949], [9.158, 0.641, 14.901], [0.914, 8.028, 17.472], [2.037, 4.882, 11.202], [5.276, 1.309, 18.769], [1.314, 5.731, 13.681], [8.371, 1.391, 9.443], [4.445, 9.926, 19.187], [1.51, 5.275, 15.798], [9.749, 7.53, 20.981], [7.22, 7.968, 14.356], [8.642, 7.863, 12.97], [8.666, 5.233, 15.94], [6.634, 3.779, 12.77], [4.495, 0.679, 21.294], [4.253, 3.844, 18.113], [9.53, 3.882, 20.112], [1.244, 4.702, 17.5], [4.336, 3.194, 20.902], [7.894, 2.017, 14.406], [3.875, 4.976, 9.098], [2.681, 6.614, 15.924], [2.437, 3.869, 15.191], [0.752, 4.885, 12.392], [5.595, 8.296, 15.109], [4.33, 2.275, 17.458], [10.188, 4.676, 15.289], [0.04, 1.03, 16.172], [0.868, 5.998, 21.328], [7.89, 9.596, 14.798], [2.758, 1.786, 16.851]]}, "structure_after_r2SCAN": {"cell_angstrom": [10.5, 10.5, 30.0], "elements": "Si Si Si O O Si O Si O O O O O Si O Si O Si O O O Si O O Si O O O O O Si Si Si O Si Si O Si O O O O Si O Si O O O O O Si Si O O O Si Si O O O Si O O Si O O O O O O O O O O Hf O Hf Hf Hf O O Hf O O O O O O Hf Hf O Hf Hf O O Hf Hf O O Hf Hf Hf O O O Hf O Hf O Hf Hf O O O O O Hf O O Hf O O O O O O O O O O Hf O O O O O Hf O O Hf O O O Hf V O O O O V W V W O V O O O O O O O O O O V O V O O O O O", "tags": "01111111100001010101110111110010001100111110011111000000000100001001011121112222112112211221212212122121211122121112112211112121121122212122222111111111111111111111111111111", "positions_angstrom": [[6.223, 4.49, 6.419], [5.449, 4.431, 9.266], [7.279, 2.355, 12.944], [4.208, 3.102, 13.047], [0.392, 3.368, 12.894], [2.41, 5.467, 9.706], [1.154, 4.936, 8.857], [9.22, 7.334, 11.578], [2.102, 1.514, 13.313], [4.187, 0.811, 5.769], [7.568, 8.087, 5.87], [6.368, 3.982, 7.947], [7.666, 4.291, 5.671], [4.989, 6.923, 12.039], [9.73, 7.758, 7.352], [5.498, 0.248, 11.436], [4.166, 2.169, 7.963], [9.336, 2.088, 10.594], [9.373, 4.705, 7.606], [10.159, 0.707, 13.413], [4.599, 9.79, 12.352], [3.151, 9.034, 12.49], [4.89, 8.663, 6.224], [2.548, 9.213, 13.954], [0.672, 1.713, 12.656], [6.451, 5.601, 9.721], [7.869, 6.804, 15.484], [8.085, 7.369, 10.437], [3.679, 10.112, 8.062], [10.27, 10.38, 7.079], [7.445, 0.082, 9.221], [9.988, 9.17, 8.093], [6.169, 7.696, 6.679], [6.127, 0.39, 8.244], [6.638, 7.179, 9.749], [5.208, 3.865, 12.073], [9.416, 6.224, 5.322], [9.2, 7.764, 5.817], [0.282, 1.465, 11.067], [9.809, 5.805, 11.858], [3.566, 7.467, 12.496], [0.011, 8.086, 10.952], [1.4, 8.389, 10.149], [8.571, 9.499, 8.77], [10.389, 3.931, 8.618], [5.414, 7.691, 10.678], [6.768, 10.094, 10.629], [9.693, 3.536, 9.978], [2.301, 7.082, 9.789], [8.511, 2.299, 11.929], [9.216, 4.729, 5.976], [3.746, 9.859, 6.442], [6.428, 7.874, 8.303], [5.076, 3.48, 5.814], [2.205, 9.547, 5.902], [0.645, 10.102, 5.746], [0.906, 2.618, 6.077], [0.977, 9.071, 8.713], [0.717, 1.18, 5.274], [5.407, 3.364, 10.499], [3.995, 2.358, 6.343], [5.842, 6.102, 6.381], [2.51, 2.918, 5.951], [4.596, 0.791, 8.725], [4.486, 0.851, 10.315], [0.59, 2.769, 7.697], [10.373, 3.712, 5.4], [2.244, 9.332, 11.172], [10.183, 8.895, 5.051], [6.224, 7.106, 13.07], [6.153, 1.303, 12.442], [4.72, 5.371, 11.878], [9.773, 5.224, 23.141], [2.933, 1.261, 19.031], [8.081, 5.494, 19.561], [8.394, 8.942, 20.904], [1.024, 1.089, 23.434], [6.273, 8.997, 24.531], [2.769, 3.75, 24.533], [6.273, 10.471, 23.142], [6.662, 4.084, 19.856], [9.961, 2.417, 20.699], [6.273, 2.498, 22.948], [1.073, 1.329, 21.381], [1.57, 7.575, 18.795], [4.521, 2.454, 24.906], [1.023, 2.459, 24.906], [4.162, 0.503, 15.064], [6.138, 2.337, 20.741], [9.773, 3.752, 24.533], [2.774, 10.474, 23.148], [0.87, 5.428, 19.481], [6.27, 3.749, 24.533], [2.889, 5.898, 19.8], [1.023, 7.707, 24.907], [9.776, 9.002, 24.535], [3.396, 2.268, 14.646], [2.773, 2.501, 22.948], [0.664, 8.922, 20.903], [4.523, 1.087, 23.433], [4.521, 6.335, 23.426], [1.103, 0.916, 17.688], [6.276, 7.747, 22.944], [3.383, 9.348, 20.042], [8.019, 2.454, 24.904], [3.72, 9.224, 15.567], [7.94, 6.507, 21.358], [2.778, 2.297, 20.822], [8.024, 7.704, 24.9], [1.022, 6.34, 23.43], [6.477, 7.976, 20.854], [1.019, 4.901, 24.96], [6.322, 6.663, 19.312], [1.472, 3.668, 20.249], [4.997, 2.703, 16.21], [4.521, 4.895, 24.954], [4.768, 5.236, 19.808], [10.387, 9.621, 17.959], [9.779, 2.503, 22.95], [2.774, 8.999, 24.533], [4.624, 6.883, 21.26], [5.958, 9.688, 19.94], [8.825, 5.244, 17.725], [8.034, 1.696, 21.146], [8.021, 4.896, 24.956], [0.248, 7.339, 16.331], [9.775, 10.474, 23.146], [4.538, 9.781, 17.663], [10.358, 1.718, 18.955], [6.272, 5.221, 23.141], [2.566, 7.696, 20.752], [2.085, 9.636, 16.8], [4.524, 7.702, 24.9], [2.772, 7.751, 22.946], [9.784, 7.753, 22.947], [7.771, 4.146, 15.572], [8.022, 6.336, 23.429], [9.695, 6.941, 19.54], [2.77, 5.223, 23.145], [8.023, 1.085, 23.433], [4.525, 10.144, 24.958], [8.022, 10.146, 24.959], [1.025, 10.149, 24.963], [9.123, 0.718, 14.997], [0.927, 8.416, 17.433], [2.02, 4.927, 11.233], [5.373, 1.653, 18.842], [1.335, 5.937, 13.669], [8.394, 1.377, 9.495], [4.527, 10.356, 19.201], [1.657, 5.621, 15.782], [9.796, 7.988, 20.994], [7.236, 8.014, 14.371], [8.631, 7.934, 12.967], [8.779, 5.268, 16.016], [6.659, 3.835, 12.808], [4.536, 1.154, 21.308], [4.123, 4.07, 18.241], [9.584, 4.34, 20.203], [1.383, 5.116, 17.5], [4.424, 3.691, 20.995], [7.752, 1.926, 14.406], [3.872, 4.992, 9.121], [2.806, 7.0, 15.897], [2.636, 4.255, 15.225], [0.758, 5.002, 12.436], [5.642, 8.46, 15.132], [4.184, 2.495, 17.614], [10.342, 4.92, 15.352], [-0.042, 1.407, 16.202], [0.926, 6.476, 21.326], [8.073, 9.516, 14.97], [2.628, 2.088, 16.724]]}, "run_times": ["melt and quench of 2 cells with the learned potential PET-MAD, 64 runs (173 atoms): 3,516 to 6,441 s each on 4 vCPUs (AMD EPYC).", "r²SCAN relaxation, 128 runs (173 atoms): 107 to 1,546 s each on 16 vCPUs (AMD EPYC, Intel Xeon).", "HSE06 single point, 4 runs (173 atoms): 647 to 3,188 s each on 16 vCPUs (AMD EPYC, Intel Xeon)."]}